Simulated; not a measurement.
{"formula": "Tl2Te", "space_group": "C2/c", "property": "relaxed structure and ground state", "method": {"name": "rev-vdW-DF2", "program": "VASP 6.6.1", "in_general": "The crystal is relaxed with density functional theory in VASP, a plane-wave PAW code, using rev-vdW-DF2, a nonlocal van der Waals functional, with spin. DFT starts from a learned potential's guess (PET-MAD or PET-OMat) where that lies near the starting structure, and from the starting structure too where the guess goes far. A few collinear magnetic orders are tried wherever a moment survives, and the relaxation keeps the starting symmetry unless such an order lowers it. All this is at 0 K, for perfectly ordered crystals, without zero-point energy, spin–orbit coupling or a Hubbard U. VASP gives the energies, forces and stresses, and our own optimiser moves the atoms and the cell, with the stress corrected for the finite cutoff.", "caveats": ["Spin–orbit coupling, which is left out, may narrow or close this gap. In our tests on 202 insulators with thallium, pooled over methods from PBE and r²SCAN to hybrids and G₀W₀, it took 0.15 eV off the gap in the median, and up to 1.0."]}, "structure": {"cell": {"a": 15.913, "b": 9.05, "c": 31.492, "beta": 100.35}, "sites": [["Tl", "8f", 0.0059, 0.2336, 0.1444], ["Tl", "8f", 0.0415, 0.2645, 0.8085], ["Tl", "8f", 0.0836, 0.1001, 0.5862], ["Tl", "8f", 0.0827, 0.4154, 0.9295], ["Tl", "8f", 0.1057, 0.4355, 0.2399], ["Tl", "8f", 0.1327, 0.4734, 0.0375], ["Tl", "8f", 0.1426, 0.0776, 0.0002], ["Tl", "8f", 0.1477, 0.0507, 0.6961], ["Tl", "8f", 0.1965, 0.0928, 0.3122], ["Tl", "8f", 0.2118, 0.2357, 0.4376], ["Tl", "8f", 0.2198, 0.2358, 0.121], ["Te", "4e", 0, 0.0967, 0.25], ["Te", "8f", 0.0335, 0.2441, 0.4833], ["Te", "8f", 0.1013, 0.4203, 0.6299], ["Te", "8f", 0.1142, 0.0686, 0.8952], ["Te", "8f", 0.1618, 0.4294, 0.352], ["Te", "8f", 0.2321, 0.256, 0.7741]], "relaxed_in": "rev-vdW-DF2", "starting_structure": "a measured one from the Crystallography Open Database", "before_relaxation": {"space_group": "C2/c", "cell": {"a": 15.662, "b": 8.987, "c": 31.196, "beta": 100.76}, "sites": [["Tl", "8f", 0.0086, 0.2388, 0.1425], ["Tl", "8f", 0.0395, 0.2594, 0.8078], ["Tl", "8f", 0.083, 0.0902, 0.5849], ["Tl", "8f", 0.083, 0.4103, 0.9298], ["Tl", "8f", 0.1055, 0.4425, 0.2383], ["Tl", "8f", 0.1348, 0.4749, 0.036], ["Tl", "8f", 0.1456, 0.0757, 0.0003], ["Tl", "8f", 0.1486, 0.0452, 0.695], ["Tl", "8f", 0.195, 0.0964, 0.3124], ["Tl", "8f", 0.2144, 0.2439, 0.4379], ["Tl", "8f", 0.2205, 0.2372, 0.1204], ["Te", "4e", 0, 0.0988, 0.25], ["Te", "8f", 0.0317, 0.2437, 0.4825], ["Te", "8f", 0.1048, 0.41, 0.6284], ["Te", "8f", 0.1131, 0.0634, 0.895], ["Te", "8f", 0.1584, 0.434, 0.3511], ["Te", "8f", 0.2307, 0.2498, 0.774]]}}, "values": {"volume_Å3_per_atom": 33.8, "density_g_per_cm3": 8.78, "formation_energy_eV_per_atom": -0.279, "band_gap_eV": 0.52, "least_direct_gap_eV": 0.59, "magnetic_order": "none"}, "measured": ["Measured at 293 K: a = 15.662 Å, b = 8.987 Å, c = 31.196 Å and β = 100.76° (Černý et al., Acta Crystallographica C, 2002; COD 2012689). The relaxed volume is 3.4% larger. In the measured cell, the relaxed fractional coordinates put every atom within 0.13 Å of its measured place."], "notes_on_the_results": {"notes": ["Relaxed Tl₂Te: space group C2/c, 66 atoms in the primitive cell, 33.80 Å³ per atom, 8.78 g/cm³", "Neighbours: Tl1 has 5 Te at 3.22 to 3.96 Å and 7 Tl at 3.61 to 4.04 Å [1 more Te at 4.49 Å]. Tl2 and Tl5 have 5 Te at 3.21 to 3.75 Å and 4 Tl at 3.53 to 3.73 Å. Tl3 has 3 Te (1 at 3.20, 1 at 3.32 and 1 at 3.45 Å) and 6 Tl at 3.42 to 3.86 Å [2 more Te at 4.06 to 4.18 Å]. Tl4 has 5 Te at 3.18 to 3.90 Å and 8 Tl at 3.39 to 4.04 Å. Tl6 has 3 Te (1 at 3.19, 1 at 3.31 and 1 at 3.33 Å) and 6 Tl at 3.39 to 3.99 Å. Tl7 and Tl10 have 3 Te at 3.20 to 3.40 Å and 4 Tl at 3.42 to 3.80 Å. Tl8 has 4 Te at 3.18 to 3.63 Å and 3 Tl (1 at 3.46, 1 at 3.56 and 1 at 3.61 Å) [TlTe₄, all to one side, with angles of 71 to 158°; 1 more Te at 3.94 Å]. Tl9 has 6 Te at 3.38 to 3.46 Å [TlTe₆ octahedron]. Tl11 has 4 Te at 3.25 to 3.68 Å and 4 Tl at 3.49 to 3.82 Å. Te1 has 10 Tl at 3.38 to 3.75 Å. Te2 has 10 Tl at 3.30 to 4.06 Å. Te3 has 8 Tl at 3.18 to 3.69 Å. Te4 and Te6 have 8 Tl at 3.18 to 3.50 Å. Te5 has 8 Tl at 3.20 to 3.63 Å.", "DFT ends in this structure both from the starting structure and from a learned potential's guess.", "Formation energy: −0.279 eV per atom, from hcp Tl (space group P6_3/mmc) and trigonal Te (space group P3_121).", "Magnetism: no moments survive from a start with parallel spins.", "Band gap (rev-vdW-DF2): 0.52 eV, indirect, from Γ to a point near k = (1, 0.07, 0). The least direct gap is 0.59 eV, at Γ. Spin–orbit coupling, which is left out, may narrow or close this gap. In our tests on 202 insulators with thallium, pooled over methods from PBE and r²SCAN to hybrids and G₀W₀, it took 0.15 eV off the gap in the median, and up to 1.0. Here k is in the reciprocal axes of the conventional cell."]}, "run_times": {"this_calculation": ["The learned potential PET-MAD, first guess at the structure, which DFT may not use (66 atoms): 12 s on 4 vCPUs (Intel Xeon).", "VASP, rev-vdW-DF2 single point, 2 runs (66 atoms, 4 k-points, spin-polarised, light settings): 24 to 30 min each on 32 vCPUs (AMD EPYC).", "The learned potential PET-OMat, finite-difference Hessian to precondition DFT's relaxation, 3 runs (66 atoms): 22 to 28 s each on 4 vCPUs, summing to 75 s.", "VASP, rev-vdW-DF2 relaxation, 3 runs (66 atoms): from 71 min (4 k-points, 4 steps) to 2.9 h (9 k-points, 9 steps) on 32 vCPUs (AMD EPYC), summing to 6.5 h.", "VASP, rev-vdW-DF2 single point with band energies (66 atoms, 12 k-points, bands at 68 k-points): 5.5 h on 32 vCPUs (AMD EPYC).", "Together these used 414 vCPU-hours."]}}